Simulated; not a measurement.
{"formula": "Sc2O3", "space_group": "Ia-3", "property": "a first look at the mean thermal expansion and, from orthorhombic up, each axis's", "method": {"name": "quasi-harmonic phonons in a learned potential, starting from the crystal as relaxed in r²SCAN", "program": "the learned potential PET-MAD", "settings": {"potential": "PET-MAD"}, "run_in": "PET-MAD", "by_quantity": ["bulk modulus: PET-MAD, Reuss's bound at 300 K, on a structure that the potential relaxed and DFT didn't", "Grüneisen parameter, linear thermal expansion: PET-MAD, quasi-harmonic to first order, on a structure that the potential relaxed and DFT didn't, at 300 K", "heat capacity: PET-MAD, quasi-harmonic to first order, at constant pressure, on a structure that the potential relaxed and DFT didn't, at 300 K", "mean linear thermal expansion: PET-MAD, quasi-harmonic to first order, on a structure that the potential relaxed and DFT didn't"], "in_general": "The potential, not DFT, relaxes the crystal, whose phonons are calculated with it pulled and pushed. Grüneisen's relation gives the expansion, at the volume of 0 K. A potential's phonons can change erratically with strain. Which axis expands most is often wrong. The potential gives the forces and stresses. Our own scripts relax the crystal and take its compliance and force constants by finite differences, phonopy interpolates those, and the scripts sum over the modes.", "caveats": ["This first-order formula was chosen here over the full quasi-harmonic one because it matched measured expansions better, and this crystal may have been among those compared."]}, "values": {"mean_linear_thermal_expansion_at_300_K_by_a_learned_potential_in_10⁻⁶/K": 7.5, "mean_linear_thermal_expansion_from_300_to_1000_K_by_a_learned_potential_in_10⁻⁶/K": 9.1, "mean_Grüneisen_parameter_at_300_K_by_a_learned_potential": 1.42, "thermal_pressure_coefficient_at_300_K_by_a_learned_potential_in_MPa/K": 3.76, "Reuss_bulk_modulus_at_300_K_by_a_learned_potential_in_GPa": "164.5 (and 171.8 at 0 K without vibrations)", "heat_capacity_at_constant_pressure_at_300_K_by_a_learned_potential_in_J/(K·mol_of_atoms)": 19.3, "thermal_expansion_along_a_at_300_K_by_a_learned_potential_in_10⁻⁶/K": 7.5, "thermal_expansion_along_b_at_300_K_by_a_learned_potential_in_10⁻⁶/K": 7.5, "thermal_expansion_along_c_at_300_K_by_a_learned_potential_in_10⁻⁶/K": 7.5}, "structure": {"cell": {"a": 9.836}, "sites": [["Sc", "8a", 0, 0, 0], ["Sc", "24d", 0.2859, 0, 0.25], ["O", "48e", 0.0955, 0.1415, 0.6311]], "relaxed_in": "r²SCAN", "starting_structure": "a measured one from the Crystallography Open Database"}, "notes_on_the_results": {"notes": ["Thermal expansion, quasi-harmonic to first order, in the learned potential PET-MAD, which learned r²SCAN. The potential itself relaxed the crystal, to 11.88 Å³ per atom, and every value here is for that structure, which DFT didn't relax. The phonons are on a dense mesh, with the crystal pulled and pushed a little. It leaves out electrons, spins, defects, melting and other changes of phase, and any anharmonicity beyond the modes' shift with strain.", "At 300 K the mean linear coefficient is 7.5 × 10⁻⁶/K. The mean coefficient is 1.9 at 100 K, 5.6 at 200 K, 8.4 at 400 K, 8.9 at 500 K, 9.4 at 700 K, 9.6 at 1000 K and 9.7 at 1300 K, and averages 9.1 from 300 to 1000 K. The modes and the stiffness are kept as at 0 K, so a real crystal's coefficient usually rises further when hot.", "At 300 K the coefficient is the mean Grüneisen parameter, 1.42, times the heat capacity, 2.65 J/(K cm³), over three times the bulk modulus, 166.6 GPa by Reuss's bound, all at the volume that zero-point motion gives at 0 K. The first two multiply to the thermal pressure coefficient, by which the pressure rises at fixed volume: 3.76 MPa/K.", "The lowest third of the modes, at 215 cm⁻¹ on average and with 75% of their kinetic energy on Sc, have a Grüneisen parameter of 1.11, and add 2.3 × 10⁻⁶/K to the mean coefficient. For the middle third (359 cm⁻¹, 67% on O) those are 1.81 and 3.3, and for the highest (527 cm⁻¹, 88% on O) 1.38 and 1.9.", "Zero-point motion changes the static crystal's volume by +0.80%, and warming to 300 K by a further +0.33%. That takes the bulk modulus from the static crystal's 171.8 GPa to 164.5. The heat capacity at 300 K is 19.1 J/(K·mol of atoms) at constant volume, and 19.3 at constant pressure."]}, "run_times": {"this_calculation": ["The learned potential PET-MAD, relaxation (40 atoms): 19 s on 4 vCPUs (AMD EPYC).", "The learned potential PET-MAD, relaxation, and quasi-harmonic phonons in supercells (40-atom unit cell): 2.7 min on 16 vCPUs (AMD EPYC).", "Together these used 45 vCPU-minutes."]}}